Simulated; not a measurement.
{"formula": "La4MnOS6", "space_group": "P6_3mc", "property": "orbital make-up of the electronic states", "method": {"name": "r²SCAN, with Löwdin's projections of the states", "program": "our DFT code", "known_error": "In our tests on 61 crystals, our DFT code and VASP agreed within 0.05 eV on a centre and 1 point on a share nine times in ten, but another choice of orbitals often changes a share by 10 to 60% of itself, and typically moves a centre by 0.1 eV, or by 0.3 for an early metal's d and 0.7 for a metal's p."}, "notes": ["Our DFT code projects the states on free atoms' orbitals, made orthogonal by Löwdin's method, and our own script averages over energy, so counts and shares are approximate.", "A shell's centre is the mean energy of the middle 80% of its filled states, over all its element's atoms, and its marks are the means around their 10% and 90% points. Its count includes its share of the bonds, so a formally empty shell has one too.", "What a shell has below the lowest energy that is counted, as in the 2s bands of N, O and F, is left out, so its count can be short.", "Energies are from the valence-band top, and states are counted down to −12 eV. A shell may have gaps between its marks, so its centre is a mean and needn't be a level. Weight in a distant band can pull a mark far out, and the centre too.", "The shares of the highest filled and the lowest empty state are means over any states that are degenerate with them. Those within 0.3 eV can differ, since a flatter band nearby can outweigh that state.", "The rest of the states lies in shells that aren't named, such as most elements' outer s, or in no orbital, as between the atoms. Most metals' empty p shells aren't projected on, so their neighbours' counts and shares take in part of that weight.", "The d shell of La is wide enough to take in part of the neighbours' states, so its weight in the filled states can be too high.", "The f shell of La is empty in the free atom, so its count is mixed in from other states, and its weight in the filled states depends much on the projection.", "r²SCAN puts the empty f levels of La too low, so their share of the lowest empty states can be too high.", "The remaining notes are on the crystal's structure and ground state.", "r²SCAN can choose the wrong magnetic order, or give one to a crystal that really has none."], "caution": "The crystal's structure or ground state is in some doubt; see the notes after the results.", "structure": {"cell": {"a": 9.518, "c": 6.855}, "sites": [["La", "2b", "1/3", "2/3", 0], ["La", "6c", 0.1976, 0.8024, 0.4673], ["Mn", "2a", 0, 0, 0.28], ["O", "2b", "1/3", "2/3", 0.3459], ["S", "6c", 0.1231, 0.8769, 0.0681], ["S", "6c", 0.4694, 0.5306, 0.7454]], "relaxed_in": "r²SCAN", "starting_structure": "a measured one from the Crystallography Open Database"}, "values": {"filled_shells": {"La 5d": {"electrons_per_atom": 1.6, "centre_eV": -3.16, "lower_mark_eV": -9.3, "upper_mark_eV": -1.2}, "La 4f": {"electrons_per_atom": 0.2, "centre_eV": -1.92, "lower_mark_eV": -4.6, "upper_mark_eV": -0.6}, "Mn 3d": {"electrons_per_atom": 5.3, "centre_eV": -2.72, "lower_mark_eV": -3.9, "upper_mark_eV": -0.7}, "O 2p": {"electrons_per_atom": 4.7, "centre_eV": -3.55, "lower_mark_eV": -4.1, "upper_mark_eV": -2.0}, "S 3p": {"electrons_per_atom": 4.7, "centre_eV": -2.1, "lower_mark_eV": -3.7, "upper_mark_eV": -0.8}}, "shares_within_0.3_eV_of_the_valence_band_top_percent": {"S 3p": 66, "Mn 3d": 23, "La 5d": 5, "La 4f": 3, "the rest": 3}, "shares_within_0.3_eV_of_the_conduction_band_bottom_percent": {"Mn 3d": 51, "La 5d": 26, "La 4f": 12, "S 3p": 5, "the rest": 6}, "shares_of_the_highest_filled_state_percent": {"S 3p": 69, "Mn 3d": 22, "La 5d": 4, "La 4f": 3, "the rest": 3}, "shares_of_the_lowest_empty_state_percent": {"Mn 3d": 48, "La 5d": 30, "La 4f": 10, "S 3p": 4, "O 2p": 1, "the rest": 7}}, "ground_state": {"method": "r²SCAN", "program": "our DFT code", "energy_above_hull_meV_per_atom": 15, "magnetic_order": "antiferromagnetic"}, "notes_on_the_results": {"notes": ["The remaining notes are on the crystal's structure and ground state.", "Without a U, the gap in r²SCAN of a compound with moments on an open d shell can be several times too narrow."]}, "run_times": {"this_property": ["Our DFT code, r²SCAN single point with density of states (24 atoms, 36 k-points, 392-point k-mesh for the density of states, spin-polarised): 2.4 min on 16 vCPUs (Intel Xeon)."]}}